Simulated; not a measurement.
{"formula": "CsRu(SO4)2", "space_group": "R-3", "property": "effective masses", "method": {"name": "r²SCAN without spin–orbit coupling or phonons, as the bare bands' conductivity masses, averaged over each edge's carriers at 300 K", "program": "The DFT code and BoltzTraP2 26.3.1"}, "notes": ["A carrier's mass is the harmonic mean over directions.", "The distance to the next band is the least at one k-point, among the states within 0.1 eV of the edge.", "The masses are averaged over magnetic domains.", "The moments are held in their order, which a real crystal may have lost at 300 K. Another order, even of nearly the same energy, can halve or double a heavy mass.", "Values are capped at 50 mₑ. A heavier mass is only rough, and the interpolation's noise can make it far too light.", "The remaining notes are on the crystal's structure and ground state.", "r²SCAN can choose the wrong magnetic order, or give one to a crystal that really has none."], "caution": "Some of these results are doubtful; see the notes after them.", "values": {"electron_mass_mₑ": 40, "electron_masses_by_direction_mₑ": {"in the ab plane": 26, "along c": "over 50"}, "electron_density_of_states_mass_mₑ": 14, "effective_density_of_conduction_states_at_300_K_per_cm3": 1.4e+21, "distance_to_the_next_conduction_band_of_its_spin_eV": 1.4, "hole_mass_mₑ": 14, "hole_masses_by_direction_mₑ": {"in the ab plane": 9.3, "along c": "over 50"}, "hole_density_of_states_mass_mₑ": 12, "effective_density_of_valence_states_at_300_K_per_cm3": 1e+21, "distance_to_the_next_valence_band_of_its_spin_eV": 0.01}, "structure": {"cell": {"a": 4.823, "c": 26.858}, "sites": [["Cs", "3a", 0, 0, 0], ["Ru", "3b", 0, 0, 0.5], ["S", "6c", 0, 0, 0.2298], ["O", "6c", 0, 0, 0.284], ["O", "18f", 0.0192, 0.3019, 0.2117]], "relaxed_in": "r²SCAN", "starting_structure": "a calculated one, made by putting other elements into a structure from the Materials Project or the Crystallography Open Database and relaxing it with the learned potential PET-OMat"}, "ground_state": {"method": "r²SCAN", "program": "dft", "energy_above_hull_meV_per_atom": 0, "magnetic_order": "antiferromagnetic", "kind_of_order_is_decided_in_this_method": false}, "notes_on_the_results": {"notes": ["Electrons: 26.5 mₑ in the ab plane and 4600 along c, with a harmonic mean of 39.7. Their density-of-states mass, with all bands and valleys, is 14.4 mₑ. At the edge's own wavevector, the next band of its spin lies 1.48 eV higher. Among the states within 0.1 eV of the edge, that vertical distance falls to about 1.40 eV.", "Holes: 9.27 mₑ in the ab plane and 1200 along c, with a harmonic mean of 13.9. Their density-of-states mass, with all bands and valleys, is 11.6 mₑ. At the edge's own wavevector, the next band of its spin lies 0.14 eV lower. Among the states within 0.1 eV of the edge, that vertical distance falls to about 0.01 eV.", "The gap of these bands, 0.97 eV, is well under HSE06's, 2.66, so their edges may be other states than the real ones, or have other shapes.", "The magnetic cell is twice as large as the crystal's primitive cell. That folds the bands, so the next band can be the same one, brought from another wavevector.", "The remaining notes are on the crystal's structure and ground state.", "The magnetic order is undecided, since the lowest states are too close to rank with confidence.", "The gap depends on the order: in r²SCAN and on the same k-points, another state, with a net moment of 1.0 μB per formula unit, has a gap that is 0.13 eV narrower.", "Without a U, the gap in r²SCAN of a compound with moments on an open d shell can be several times too narrow.", "The ground state leaves out spin–orbit coupling, which is strong on Ru, and can change or remove the moments, and with them the order and any gap."], "on_the_method": {"known_error": "We have no test on magnets or on bands as narrow as its electrons' and holes', whose masses depend strongly on the functional, and whose real carriers often hop as small polarons."}}, "run_times": {"this_property": ["r²SCAN single point with band energies, 4 runs (24 atoms, 128 k-points, spin-polarised): from 51 s (bands at 82 k-points) to 5.5 min (bands at 320 k-points) on 16 vCPUs (Intel Xeon), summing to 11 min.", "BoltzTraP2, band interpolation and Boltzmann transport (24 atoms, 8 bands, 311 irreducible k-points): 4 s on 4 vCPUs (AMD EPYC).", "Together these used 2.8 vCPU-hours."]}}